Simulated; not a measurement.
{"formula": "La4NiIn", "space_group": "C2/c", "property": "orbital make-up of the electronic states", "method": {"name": "r²SCAN, with Löwdin's projections of the states", "program": "our DFT code", "known_error": "In our tests on 61 crystals, our DFT code and VASP agreed within 0.05 eV on a centre and 1 point on a share nine times in ten, but another choice of orbitals often changes a share by 10 to 60% of itself, and typically moves a centre by 0.1 eV, or by 0.3 for an early metal's d and 0.7 for a metal's p."}, "notes": ["Our DFT code projects the states on free atoms' orbitals, made orthogonal by Löwdin's method, and our own script averages over energy, so counts and shares are approximate.", "A shell's centre is the mean energy of the middle 80% of its filled states, over all its element's atoms, and its marks are the means around their 10% and 90% points. Its count includes its share of the bonds, so a formally empty shell has one too.", "Energies are from the Fermi level, and states are counted down to −12 eV, or −17 for La 5d, In 5s and In 5p. A shell may have gaps between its marks, so its centre is a mean and needn't be a level. Weight in a distant band can pull a mark far out, and the centre too.", "Densities of states are of both spins, and are converged to about 5%, except beside narrow peaks and in dips. Those at the Fermi level are averaged over about 0.1 eV, so beside a steep edge they take in its tail.", "The rest of the states lies in shells that aren't named, such as most elements' outer s, or in no orbital, as between the atoms. Most metals' empty p shells aren't projected on, so their neighbours' counts and shares take in part of that weight.", "The d shell of La is wide enough to take in part of the neighbours' states, so its weight in the filled states and at the Fermi level can be too high.", "The f shell of La is empty in the free atom, so its count is mixed in from other states, and its weight in the filled states and at the Fermi level depends much on the projection.", "These states are calculated without spin–orbit coupling, which would split In 5p."], "structure": {"cell": {"a": 8.987, "b": 14.616, "c": 6.285, "beta": 116.13}, "sites": [["La", "8f", 0.1164, 0.1908, 0.0777], ["La", "8f", 0.2399, 0.4306, 0.3523], ["Ni", "4e", 0, 1.005, 0.25], ["In", "4e", 0, 0.6166, 0.25]], "relaxed_in": "r²SCAN", "starting_structure": "a calculated one from the Alexandria database"}, "values": {"filled_shells": {"La 5d": {"electrons_per_atom": 2.3, "centre_eV": -1.33, "lower_mark_eV": -3.4, "upper_mark_eV": -0.3}, "La 4f": {"electrons_per_atom": 0.1, "centre_eV": -1.13, "lower_mark_eV": -2.6, "upper_mark_eV": -0.2}, "Ni 3d": {"electrons_per_atom": 8.8, "centre_eV": -2.12, "lower_mark_eV": -2.5, "upper_mark_eV": -1.3}, "In 5s": {"electrons_per_atom": 1.2, "centre_eV": -5.35, "lower_mark_eV": -5.7, "upper_mark_eV": -4.1}, "In 5p": {"electrons_per_atom": 2.1, "centre_eV": -1.25, "lower_mark_eV": -2.3, "upper_mark_eV": -0.4}}, "states_at_the_fermi_level_per_eV_per_atom": 0.81, "mean_states_per_eV_per_atom_in_ranges_from_the_fermi_level": {"−1.5 to 0 eV": 1.03, "−0.3 to 0 eV": 0.93, "0 to 0.3 eV": 0.92, "0 to 1.5 eV": 1.37}, "shares_at_the_fermi_level_percent": {"La 5d": 64, "In 5p": 10, "La 4f": 7, "Ni 3d": 6, "In 5s": 1, "the rest": 13}, "states_at_the_fermi_level_per_eV_per_atom_of_its_element": {"La 5d": 0.78, "La 4f": 0.085, "Ni 3d": 0.29, "In 5s": 0.031, "In 5p": 0.46}}, "ground_state": {"method": "r²SCAN", "program": "our DFT code", "energy_above_hull_meV_per_atom": 74, "magnetic_order": "none"}, "notes_on_the_results": {"notes": ["Within 1.5 eV of the Fermi level the density of states, per eV and atom and averaged over about 0.1 eV, is highest (1.74) at +0.85 eV. Within 1.5 eV of the Fermi level it is lowest (0.81) at the Fermi level.", "The remaining notes are on the crystal's structure and ground state.", "Another structure of this formula, one from Alexandria in space group P2_1/m, lies 32 meV per atom below the crystal."]}, "run_times": {"this_property": ["Our DFT code, r²SCAN single point with density of states (12 atoms, 7×7×7 k-mesh, 12×12×12 k-mesh for the density of states): 2.7 min on 16 vCPUs (Intel Xeon)."]}}